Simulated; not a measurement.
{"formula": "ZrNiPtIn", "space_group": "F-43m", "property": "orbital make-up of the electronic states", "method": {"name": "r²SCAN, with Löwdin's projections of the states", "program": "our DFT code", "known_error": "In our tests on 61 crystals, our DFT code and VASP agreed within 0.05 eV on a centre and 1 point on a share nine times in ten, but another choice of orbitals often changes a share by 10 to 60% of itself, and typically moves a centre by 0.1 eV, or by 0.3 for an early metal's d and 0.7 for a metal's p."}, "notes": ["Our DFT code projects the states on free atoms' orbitals, made orthogonal by Löwdin's method, and our own script averages over energy, so counts and shares are approximate.", "A shell's centre is the mean energy of the middle 80% of its filled states, over all its element's atoms, and its marks are the means around their 10% and 90% points. Its count includes its share of the bonds, so a formally empty shell has one too.", "Energies are from the Fermi level, and states are counted down to −12 eV, or −17 for Zr 4d, In 5s and In 5p. A shell may have gaps between its marks, so its centre is a mean and needn't be a level. Weight in a distant band can pull a mark far out, and the centre too.", "Densities of states are of both spins, and are converged to about 5%, except beside narrow peaks and in dips. Those at the Fermi level are averaged over about 0.1 eV, so beside a steep edge they take in its tail.", "The rest of the states lies in shells that aren't named, such as most elements' outer s, or in no orbital, as between the atoms. Most metals' empty p shells aren't projected on, so their neighbours' counts and shares take in part of that weight.", "These states are calculated without spin–orbit coupling, which would split In 5p and Pt 5d."], "values": {"filled_shells": {"Zr 4d": {"electrons_per_atom": 3.0, "centre_eV": -3.0, "lower_mark_eV": -5.9, "upper_mark_eV": -0.5}, "Ni 3d": {"electrons_per_atom": 8.9, "centre_eV": -1.66, "lower_mark_eV": -2.8, "upper_mark_eV": -0.6}, "Pt 5d": {"electrons_per_atom": 8.9, "centre_eV": -4.01, "lower_mark_eV": -5.2, "upper_mark_eV": -2.1}, "In 5s": {"electrons_per_atom": 1.2, "centre_eV": -6.85, "lower_mark_eV": -8.6, "upper_mark_eV": -2.4}, "In 5p": {"electrons_per_atom": 2.5, "centre_eV": -3.59, "lower_mark_eV": -6.1, "upper_mark_eV": -0.8}}, "states_at_the_fermi_level_per_eV_per_atom": 0.67, "mean_states_per_eV_per_atom_in_ranges_from_the_fermi_level": {"−1.5 to 0 eV": 0.74, "−0.3 to 0 eV": 0.64, "0 to 0.3 eV": 0.69, "0 to 1.5 eV": 0.4}, "shares_at_the_fermi_level_percent": {"Ni 3d": 34, "Zr 4d": 31, "In 5p": 14, "Pt 5d": 13, "In 5s": 1, "the rest": 7}, "states_at_the_fermi_level_per_eV_per_atom_of_its_element": {"Zr 4d": 0.83, "Ni 3d": 0.9, "Pt 5d": 0.34, "In 5s": 0.033, "In 5p": 0.37}}, "structure": {"cell": {"a": 6.462}, "sites": [["Zr", "4a", 0, 0, 0], ["Ni", "4c", 0.25, 0.25, 0.25], ["Pt", "4d", 0.75, 0.75, 0.75], ["In", "4b", 0.5, 0.5, 0.5]], "relaxed_in": "r²SCAN", "starting_structure": "a calculated one from the Open Quantum Materials Database"}, "ground_state": {"method": "r²SCAN", "program": "our DFT code", "energy_above_hull_meV_per_atom": 69, "magnetic_order": "none"}, "notes_on_the_results": {"notes": ["Within 1.5 eV of the Fermi level the density of states, per eV and atom and averaged over about 0.1 eV, is highest (2.75) at the lower end of that range. Within 1.5 eV of the Fermi level it is lowest (0.13) at −1.05 eV."]}, "run_times": {"this_property": ["Our DFT code, r²SCAN single point with density of states (4 atoms, 10×10×10 k-mesh, 18×18×18 k-mesh for the density of states): 19 s on 4 vCPUs (AMD EPYC)."]}}